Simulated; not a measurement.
{"material": "amorphous Lu₁O₁.₂₉N₀.₁₄ on 4H-SiC", "family": "amorphous insulators on GaN and silicon carbide", "design": {"channel": "4H-SiC", "host": "Lu", "guest": null, "share": 0.5, "nitrogen": 0.1}, "what": "band alignment of amorphous Lu₁O₁.₂₉N₀.₁₄ on 4H-SiC(0001)", "method": "The line-up is the mean of 10 stacks in r²SCAN, and the insulator's edges are the median of 6 vibrating cells in dielectric-dependent PBE0. All were quenched with the learned potential PET-MAD. The channel's edges are HSE06's, with spin–orbit coupling. The code is our DFT code, but for the channel's lattice and spin–orbit shift and the permittivity, which are VASP's. The interfaces are abrupt, with no interlayer. A stack has a gap if r²SCAN gives it over 0.3 eV at its one k-point. The others are averaged in, and the barriers are unsound if they are the majority. The optical permittivity is from r²SCAN in VASP.", "check_against_measurements": {"summary": "Barriers for holes were compared with 18 photoemission values from three groups, mostly of simple oxides on GaN. A change of insulator within one group's values was 0.63 eV off, against 1.03 eV for predicting no change, but among the metal oxides alone it was hardly better than predicting no change. Barriers for electrons failed the same check (1.6 eV off, no better than no change), and oxynitrides, the interface's own dipole and the other properties are unchecked.", "properties": {"barrier for holes": {"bar": "missed, with an error in a change of 0.63 eV, where 0.5 was allowed and predicting no change gives 1.03", "least_change_taken_as_resolved": "0.65 eV"}}, "failed": {"barrier for electrons": "an error in a change of 1.63 eV, against a bar of 0.50 and 1.60 for predicting no change"}}, "known_limit": "Against 12 measured cases on GaN and SiC, ten of this method's conduction edges were within about 0.8 eV, as often high as low. MgO's was about 3 eV too low, and that of an oxide of Al and Ti 1.5 eV too high. So a change in the barrier for electrons between insulators was no better than predicting none.", "caveats": ["By our own rule, a cell is partly crystallised if its cations' strongest Bragg peak is over half a perfect crystal's. Glassy ones have 0.15 to 0.4 of it, and some lie between.", "The hybrid's gaps of these glasses can miss those of real films by about 2 eV either way. Silica's is 9.9 eV against a measured 8.9 (Afanas'ev and Stesmans, 2000), and MgO's barriers on GaN are 2.3 eV for holes and 0.1 for electrons, against a measured 1.2 and 2.8 (Supardan and colleagues, 2019)."], "percent_of_stacks_with_a_gap": 100.0, "channel_gap_ev": 3.137, "values": {"electron_barrier_ev": -0.459, "hole_barrier_ev": 1.494, "insulator_gap_ev": 4.171, "density_g_cm3": 9.462, "optical_permittivity": 3.978}, "standard_errors_of_sampling": {"electron_barrier_ev": 0.173, "hole_barrier_ev": 0.134, "insulator_gap_ev": 0.186, "density_g_cm3": 0.077, "optical_permittivity": 0.025}, "partly_crystallised_but_counted_with_the_rest": {"stacks": "3 of 10", "cells_of_the_glass": "2 of 6"}, "definitions": "The barrier for holes is the channel's valence edge less the insulator's, and that for electrons is the insulator's conduction edge less the channel's. By our own rule, the glass's valence edge passes over one filled level for every 20 anions, which in oxides usually puts it 0.2 to 0.7 eV under the highest, and with nitrogen can put it further. Its conduction edge passes over up to as many empty levels that are spread over fewer than ten atoms.", "run_times": ["r²SCAN and HSE06 on the channel's crystal in our DFT code (8 atoms): 8 s on 16 vCPUs (Intel Xeon).", "melt, quench and vibrations of the glass with PET-MAD, 6 runs (102 atoms): 1,807 to 3,813 s each on 4 vCPUs (AMD EPYC).", "r²SCAN relaxation of the glass in our DFT code, 6 runs (102 atoms): 217 to 695 s each on 16 vCPUs (AMD EPYC).", "levels of the glass in our DFT code, once with HSE06 and twice with dielectric-dependent PBE0, 6 runs (102 atoms): 584 to 1,230 s each on 16 vCPUs (AMD EPYC, Intel Xeon).", "melt and quench of the insulator on the channel with PET-MAD, 10 runs (274 atoms): 590 to 1,756 s each on 16 vCPUs (AMD EPYC, Intel Xeon).", "r²SCAN relaxation of the stack in our DFT code, 10 runs (370 atoms): 278 to 887 s each on 16 vCPUs (AMD EPYC, Intel Xeon)."]}